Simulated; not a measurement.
{"series": "Grain boundaries in Sn (β-tin): twins by 180° about the boundary's normal", "what_changes": "the plane", "about": "These values are gathered from the members' own records, and the series may have further members that aren't given here. A pair of members is compared in the methods that have both. The methods disagree on it if two put it in opposite orders, each by more than any stated margin, and it's otherwise too close to tell if one is within that margin. Signs are counted likewise. A percentage is null where the mean size is within the margin. Agreement between methods doesn't show that they're right.", "quantities": [{"quantity": "the boundary's energy, in J/m²", "methods_and_checks": ["DFT at 0 K in the DFT code, on the lowest form that a search with potentials found, but for any that was set aside. r²SCAN relaxed it, and PBEsol and RPBE are single points, scaled to their own bulk volumes. The parted faces keep the boundary's repeat, with no larger reconstruction, and may keep part of the boundary. This sort missed its lab check, of clean boundaries in metals. The median of three of our higher-energy boundaries stood for a polycrystal. The energies were measured hot, and ours are at 0 K. Works of separation are unchecked."], "members": [{"member": "(101)[010] symmetric tilt boundary", "note": "In our r²SCAN single points α-tin lies about 0.12 eV an atom below β-tin, and the simple hexagonal form only 0.006 above, so open or wide cores may be favoured. With all its atoms free, the cleaved cell's thin grains or its second boundary changed, and r²SCAN's work of separation was 0.80 J/m². So the half of it around that boundary was held, which can leave the work a few per cent high. The grains are distorted even in their middles (an atom's neighbours lie up to 0.16 Å from their places), so the two boundaries interact. ", "r²SCAN": 0.081, "PBEsol": 0.089, "RPBE": 0.055}, {"member": "(211) twin boundary", "note": "In our r²SCAN single points α-tin lies about 0.12 eV an atom below β-tin, and the simple hexagonal form only 0.006 above, so open or wide cores may be favoured. Few or none of the search's random starts led straight to this form, so a lower one may well exist. With all its atoms free, the cleaved cell's thin grains or its second boundary changed, and r²SCAN's work of separation was 0.97 J/m². So the half of it around that boundary was held, which can leave the work a few per cent high. The grains are distorted even in their middles (an atom's neighbours lie up to 0.17 Å from their places), so the two boundaries interact. ", "r²SCAN": 0.123, "PBEsol": 0.124, "RPBE": 0.079}, {"member": "Σ5 (310)[001] symmetric tilt boundary", "note": "In our r²SCAN single points α-tin lies about 0.12 eV an atom below β-tin, and the simple hexagonal form only 0.006 above, so open or wide cores may be favoured. Few or none of the search's random starts led straight to this form, so a lower one may well exist. With all its atoms free, the cleaved cell's thin grains or its second boundary changed, and r²SCAN's work of separation was 0.75 J/m². So the half of it around that boundary was held, which can leave the work a few per cent high. The grains are distorted even in their middles (an atom's neighbours lie up to 0.17 Å from their places), so the two boundaries interact. 63% of the cell's atoms fit neither grain, so this is a wide layer, perhaps of another phase, whose energy needn't be a sharp boundary's and may depend on the cell.", "r²SCAN": 0.269, "PBEsol": 0.295, "RPBE": 0.192}, {"member": "(301)[010] symmetric tilt boundary", "note": "In our r²SCAN single points α-tin lies about 0.12 eV an atom below β-tin, and the simple hexagonal form only 0.006 above, so open or wide cores may be favoured. With all its atoms free, the cleaved cell's thin grains or its second boundary changed, and r²SCAN's work of separation was 0.79 J/m². So the half of it around that boundary was held, which can leave the work a few per cent high. The grains are distorted even in their middles (an atom's neighbours lie up to 0.14 Å from their places), so the two boundaries interact. ", "r²SCAN": 0.086, "PBEsol": 0.084, "RPBE": 0.061}, {"member": "(321) twin boundary", "note": "In our r²SCAN single points α-tin lies about 0.12 eV an atom below β-tin, and the simple hexagonal form only 0.006 above, so open or wide cores may be favoured. With all its atoms free, the cleaved cell's thin grains or its second boundary changed, and r²SCAN's work of separation was 0.83 J/m². So the half of it around that boundary was held, which can leave the work a few per cent high. 55% of the cell's atoms fit neither grain, so this is a wide layer, perhaps of another phase, whose energy needn't be a sharp boundary's and may depend on the cell.", "r²SCAN": 0.223, "PBEsol": 0.271, "RPBE": 0.162}, {"member": "Σ5 (210)[001] symmetric tilt boundary", "note": "In our r²SCAN single points α-tin lies about 0.12 eV an atom below β-tin, and the simple hexagonal form only 0.006 above, so open or wide cores may be favoured.", "r²SCAN": 0.194, "PBEsol": 0.176, "RPBE": 0.106}, {"member": "(411) twin boundary", "note": "In our r²SCAN single points α-tin lies about 0.12 eV an atom below β-tin, and the simple hexagonal form only 0.006 above, so open or wide cores may be favoured.", "r²SCAN": 0.211, "PBEsol": 0.24, "RPBE": 0.154}, {"member": "(111)[1-10] symmetric tilt boundary", "note": "In our r²SCAN single points α-tin lies about 0.12 eV an atom below β-tin, and the simple hexagonal form only 0.006 above, so open or wide cores may be favoured.", "r²SCAN": 0.254, "PBEsol": 0.25, "RPBE": 0.153}, {"member": "(312) twin boundary", "note": "In our r²SCAN single points α-tin lies about 0.12 eV an atom below β-tin, and the simple hexagonal form only 0.006 above, so open or wide cores may be favoured. The grains are distorted even in their middles (an atom's neighbours lie up to 0.13 Å from their places), so the two boundaries interact. ", "r²SCAN": 0.16, "PBEsol": 0.199, "RPBE": 0.117}, {"member": "(431) twin boundary", "note": "In our r²SCAN single points α-tin lies about 0.12 eV an atom below β-tin, and the simple hexagonal form only 0.006 above, so open or wide cores may be favoured. Few or none of the search's random starts led straight to this form, so a lower one may well exist. With all its atoms free, the cleaved cell's thin grains or its second boundary changed, and r²SCAN's work of separation was 0.92 J/m². So the half of it around that boundary was held, which can leave the work a few per cent high.", "r²SCAN": 0.206, "PBEsol": 0.259, "RPBE": 0.152}, {"member": "(201)[010] symmetric tilt boundary", "note": "In our r²SCAN single points α-tin lies about 0.12 eV an atom below β-tin, and the simple hexagonal form only 0.006 above, so open or wide cores may be favoured. Few or none of the search's random starts led straight to this form, so a lower one may well exist. With all its atoms free, the cleaved cell's thin grains or its second boundary changed, and r²SCAN's work of separation was 0.86 J/m². So the half of it around that boundary was held, which can leave the work a few per cent high. The grains are distorted even in their middles (an atom's neighbours lie up to 0.20 Å from their places), so the two boundaries interact. 54% of the cell's atoms fit neither grain, so this is a wide layer, perhaps of another phase, whose energy needn't be a sharp boundary's and may depend on the cell.", "r²SCAN": 0.173, "PBEsol": 0.22, "RPBE": 0.145}, {"member": "(332)[1-10] symmetric tilt boundary", "note": "In our r²SCAN single points α-tin lies about 0.12 eV an atom below β-tin, and the simple hexagonal form only 0.006 above, so open or wide cores may be favoured.", "r²SCAN": 0.173, "PBEsol": 0.285, "RPBE": 0.151}, {"member": "(103)[010] symmetric tilt boundary", "note": "In our r²SCAN single points α-tin lies about 0.12 eV an atom below β-tin, and the simple hexagonal form only 0.006 above, so open or wide cores may be favoured. The grains are distorted even in their middles (an atom's neighbours lie up to 0.13 Å from their places), so the two boundaries interact. ", "r²SCAN": 0.193, "PBEsol": 0.268, "RPBE": 0.156}, {"member": "(213) twin boundary", "note": "In our r²SCAN single points α-tin lies about 0.12 eV an atom below β-tin, and the simple hexagonal form only 0.006 above, so open or wide cores may be favoured. Few or none of the search's random starts led straight to this form, so a lower one may well exist. The grains are distorted even in their middles (an atom's neighbours lie up to 0.20 Å from their places), so the two boundaries interact. ", "r²SCAN": 0.235, "PBEsol": 0.272, "RPBE": 0.168}, {"member": "(323) twin boundary", "note": "In our r²SCAN single points α-tin lies about 0.12 eV an atom below β-tin, and the simple hexagonal form only 0.006 above, so open or wide cores may be favoured. Few or none of the search's random starts led straight to this form, so a lower one may well exist. The grains are distorted even in their middles (an atom's neighbours lie up to 0.16 Å from their places), so the two boundaries interact. 56% of the cell's atoms fit neither grain, so this is a wide layer, perhaps of another phase, whose energy needn't be a sharp boundary's and may depend on the cell.", "r²SCAN": 0.247, "PBEsol": 0.354, "RPBE": 0.204}, {"member": "(221)[1-10] symmetric tilt boundary", "note": "In our r²SCAN single points α-tin lies about 0.12 eV an atom below β-tin, and the simple hexagonal form only 0.006 above, so open or wide cores may be favoured. With all its atoms free, the cleaved cell's thin grains or its second boundary changed, and r²SCAN's work of separation was 0.78 J/m². So the half of it around that boundary was held, which can leave the work a few per cent high. 61% of the cell's atoms fit neither grain, so this is a wide layer, perhaps of another phase, whose energy needn't be a sharp boundary's and may depend on the cell.", "r²SCAN": 0.251, "PBEsol": 0.346, "RPBE": 0.198}, {"member": "(413) twin boundary", "note": "In our r²SCAN single points α-tin lies about 0.12 eV an atom below β-tin, and the simple hexagonal form only 0.006 above, so open or wide cores may be favoured. Few or none of the search's random starts led straight to this form, so a lower one may well exist. With all its atoms free, the cleaved cell's thin grains or its second boundary changed, and r²SCAN's work of separation was 0.77 J/m². So the half of it around that boundary was held, which can leave the work a few per cent high. The grains are distorted even in their middles (an atom's neighbours lie up to 0.15 Å from their places), so the two boundaries interact. ", "r²SCAN": 0.195, "PBEsol": 0.218, "RPBE": 0.141}, {"member": "Σ13 (320)[001] symmetric tilt boundary", "note": "In our r²SCAN single points α-tin lies about 0.12 eV an atom below β-tin, and the simple hexagonal form only 0.006 above, so open or wide cores may be favoured. The grains are distorted even in their middles (an atom's neighbours lie up to 0.17 Å from their places), so the two boundaries interact. ", "r²SCAN": 0.279, "PBEsol": 0.225, "RPBE": 0.15}, {"member": "(311) twin boundary", "note": "In our r²SCAN single points α-tin lies about 0.12 eV an atom below β-tin, and the simple hexagonal form only 0.006 above, so open or wide cores may be favoured. With all its atoms free, the cleaved cell's thin grains or its second boundary changed, and r²SCAN's work of separation was 0.71 J/m². So the half of it around that boundary was held, which can leave the work a few per cent high. The grains are distorted even in their middles (an atom's neighbours lie up to 0.17 Å from their places), so the two boundaries interact. 67% of the cell's atoms fit neither grain, so this is a wide layer, perhaps of another phase, whose energy needn't be a sharp boundary's and may depend on the cell.", "r²SCAN": 0.29, "PBEsol": 0.339, "RPBE": 0.211}, {"member": "(433) twin boundary", "note": "In our r²SCAN single points α-tin lies about 0.12 eV an atom below β-tin, and the simple hexagonal form only 0.006 above, so open or wide cores may be favoured. Few or none of the search's random starts led straight to this form, so a lower one may well exist. With all its atoms free, the cleaved cell's thin grains or its second boundary changed, and r²SCAN's work of separation was 0.78 J/m². So the half of it around that boundary was held, which can leave the work a few per cent high. The grains are distorted even in their middles (an atom's neighbours lie up to 0.14 Å from their places), so the two boundaries interact. 57% of the cell's atoms fit neither grain, so this is a wide layer, perhaps of another phase, whose energy needn't be a sharp boundary's and may depend on the cell.", "r²SCAN": 0.246, "PBEsol": 0.284, "RPBE": 0.172}, {"member": "(114)[1-10] symmetric tilt boundary", "note": "In our r²SCAN single points α-tin lies about 0.12 eV an atom below β-tin, and the simple hexagonal form only 0.006 above, so open or wide cores may be favoured. Few or none of the search's random starts led straight to this form, so a lower one may well exist. The grains are distorted even in their middles (an atom's neighbours lie up to 0.16 Å from their places), so the two boundaries interact. ", "r²SCAN": 0.223, "PBEsol": 0.256, "RPBE": 0.162}, {"member": "(102)[010] symmetric tilt boundary", "note": "In our r²SCAN single points α-tin lies about 0.12 eV an atom below β-tin, and the simple hexagonal form only 0.006 above, so open or wide cores may be favoured. Few or none of the search's random starts led straight to this form, so a lower one may well exist. The grains are distorted even in their middles (an atom's neighbours lie up to 0.18 Å from their places), so the two boundaries interact. ", "r²SCAN": 0.225, "PBEsol": 0.297, "RPBE": 0.184}, {"member": "(314) twin boundary", "note": "In our r²SCAN single points α-tin lies about 0.12 eV an atom below β-tin, and the simple hexagonal form only 0.006 above, so open or wide cores may be favoured. Few or none of the search's random starts led straight to this form, so a lower one may well exist. The grains are distorted even in their middles (an atom's neighbours lie up to 0.16 Å from their places), so the two boundaries interact. ", "r²SCAN": 0.228, "PBEsol": 0.271, "RPBE": 0.163}, {"member": "(334)[1-10] symmetric tilt boundary", "note": "In our r²SCAN single points α-tin lies about 0.12 eV an atom below β-tin, and the simple hexagonal form only 0.006 above, so open or wide cores may be favoured. Few or none of the search's random starts led straight to this form, so a lower one may well exist. With all its atoms free, the cleaved cell's thin grains or its second boundary changed, and r²SCAN's work of separation was 0.72 J/m². So the half of it around that boundary was held, which can leave the work a few per cent high. 62% of the cell's atoms fit neither grain, so this is a wide layer, perhaps of another phase, whose energy needn't be a sharp boundary's and may depend on the cell.", "r²SCAN": 0.268, "PBEsol": 0.389, "RPBE": 0.223}, {"member": "(212) twin boundary", "note": "In our r²SCAN single points α-tin lies about 0.12 eV an atom below β-tin, and the simple hexagonal form only 0.006 above, so open or wide cores may be favoured. The grains are distorted even in their middles (an atom's neighbours lie up to 0.20 Å from their places), so the two boundaries interact. 52% of the cell's atoms fit neither grain, so this is a wide layer, perhaps of another phase, whose energy needn't be a sharp boundary's and may depend on the cell.", "r²SCAN": 0.267, "PBEsol": 0.277, "RPBE": 0.187}], "agreement": {"margin": 0.02, "all methods": {"on_each_member's_sign": {"agree": 25, "disagree": 0}, "on_each_pair's_order": {"agree": 164, "disagree": 25, "too_close_to_tell": 111}}, "PBEsol against r²SCAN": {"on_each_member's_sign": {"agree": 25, "disagree": 0}, "on_each_pair's_order": {"agree": 179, "disagree": 25, "too_close_to_tell": 96}, "mean_difference": 0.0395, "mean_absolute_difference_as_percent_of_the_mean_size": 21.6, "mean_absolute_difference_in_changes_between_members_as_percent_of_their_mean_size": 76.2}, "RPBE against r²SCAN": {"on_each_member's_sign": {"agree": 25, "disagree": 0}, "on_each_pair's_order": {"agree": 173, "disagree": 7, "too_close_to_tell": 120}, "mean_difference": -0.0582, "mean_absolute_difference_as_percent_of_the_mean_size": 27.4, "mean_absolute_difference_in_changes_between_members_as_percent_of_their_mean_size": 45.6}}}, {"quantity": "the work of separation, in J/m²", "methods_and_checks": ["DFT at 0 K in the DFT code, on the lowest form that a search with potentials found, but for any that was set aside. r²SCAN relaxed it, and PBEsol and RPBE are single points, scaled to their own bulk volumes. The parted faces keep the boundary's repeat, with no larger reconstruction, and may keep part of the boundary. This sort missed its lab check, of clean boundaries in metals. The median of three of our higher-energy boundaries stood for a polycrystal. The energies were measured hot, and ours are at 0 K. Works of separation are unchecked."], "members": [{"member": "(101)[010] symmetric tilt boundary", "note": "In our r²SCAN single points α-tin lies about 0.12 eV an atom below β-tin, and the simple hexagonal form only 0.006 above, so open or wide cores may be favoured. With all its atoms free, the cleaved cell's thin grains or its second boundary changed, and r²SCAN's work of separation was 0.80 J/m². So the half of it around that boundary was held, which can leave the work a few per cent high. The grains are distorted even in their middles (an atom's neighbours lie up to 0.16 Å from their places), so the two boundaries interact. ", "r²SCAN": 0.84, "PBEsol": 1.0, "RPBE": 0.55}, {"member": "(211) twin boundary", "note": "In our r²SCAN single points α-tin lies about 0.12 eV an atom below β-tin, and the simple hexagonal form only 0.006 above, so open or wide cores may be favoured. Few or none of the search's random starts led straight to this form, so a lower one may well exist. With all its atoms free, the cleaved cell's thin grains or its second boundary changed, and r²SCAN's work of separation was 0.97 J/m². So the half of it around that boundary was held, which can leave the work a few per cent high. The grains are distorted even in their middles (an atom's neighbours lie up to 0.17 Å from their places), so the two boundaries interact. ", "r²SCAN": 0.94, "PBEsol": 1.16, "RPBE": 0.62}, {"member": "Σ5 (310)[001] symmetric tilt boundary", "note": "In our r²SCAN single points α-tin lies about 0.12 eV an atom below β-tin, and the simple hexagonal form only 0.006 above, so open or wide cores may be favoured. Few or none of the search's random starts led straight to this form, so a lower one may well exist. With all its atoms free, the cleaved cell's thin grains or its second boundary changed, and r²SCAN's work of separation was 0.75 J/m². So the half of it around that boundary was held, which can leave the work a few per cent high. The grains are distorted even in their middles (an atom's neighbours lie up to 0.17 Å from their places), so the two boundaries interact. 63% of the cell's atoms fit neither grain, so this is a wide layer, perhaps of another phase, whose energy needn't be a sharp boundary's and may depend on the cell.", "r²SCAN": 0.75, "PBEsol": 0.94, "RPBE": 0.46}, {"member": "(301)[010] symmetric tilt boundary", "note": "In our r²SCAN single points α-tin lies about 0.12 eV an atom below β-tin, and the simple hexagonal form only 0.006 above, so open or wide cores may be favoured. With all its atoms free, the cleaved cell's thin grains or its second boundary changed, and r²SCAN's work of separation was 0.79 J/m². So the half of it around that boundary was held, which can leave the work a few per cent high. The grains are distorted even in their middles (an atom's neighbours lie up to 0.14 Å from their places), so the two boundaries interact. ", "r²SCAN": 0.86, "PBEsol": 1.03, "RPBE": 0.54}, {"member": "(321) twin boundary", "note": "In our r²SCAN single points α-tin lies about 0.12 eV an atom below β-tin, and the simple hexagonal form only 0.006 above, so open or wide cores may be favoured. With all its atoms free, the cleaved cell's thin grains or its second boundary changed, and r²SCAN's work of separation was 0.83 J/m². So the half of it around that boundary was held, which can leave the work a few per cent high. 55% of the cell's atoms fit neither grain, so this is a wide layer, perhaps of another phase, whose energy needn't be a sharp boundary's and may depend on the cell.", "r²SCAN": 0.86, "PBEsol": 1.02, "RPBE": 0.56}, {"member": "Σ5 (210)[001] symmetric tilt boundary", "note": "In our r²SCAN single points α-tin lies about 0.12 eV an atom below β-tin, and the simple hexagonal form only 0.006 above, so open or wide cores may be favoured.", "r²SCAN": 0.82, "PBEsol": 1.0, "RPBE": 0.5}, {"member": "(411) twin boundary", "note": "In our r²SCAN single points α-tin lies about 0.12 eV an atom below β-tin, and the simple hexagonal form only 0.006 above, so open or wide cores may be favoured.", "r²SCAN": 0.79, "PBEsol": 0.96, "RPBE": 0.48}, {"member": "(111)[1-10] symmetric tilt boundary", "note": "In our r²SCAN single points α-tin lies about 0.12 eV an atom below β-tin, and the simple hexagonal form only 0.006 above, so open or wide cores may be favoured.", "r²SCAN": 0.74, "PBEsol": 1.12, "RPBE": 0.52}, {"member": "(312) twin boundary", "note": "In our r²SCAN single points α-tin lies about 0.12 eV an atom below β-tin, and the simple hexagonal form only 0.006 above, so open or wide cores may be favoured. The grains are distorted even in their middles (an atom's neighbours lie up to 0.13 Å from their places), so the two boundaries interact. ", "r²SCAN": 0.83, "PBEsol": 1.0, "RPBE": 0.51}, {"member": "(431) twin boundary", "note": "In our r²SCAN single points α-tin lies about 0.12 eV an atom below β-tin, and the simple hexagonal form only 0.006 above, so open or wide cores may be favoured. Few or none of the search's random starts led straight to this form, so a lower one may well exist. With all its atoms free, the cleaved cell's thin grains or its second boundary changed, and r²SCAN's work of separation was 0.92 J/m². So the half of it around that boundary was held, which can leave the work a few per cent high.", "r²SCAN": 0.88, "PBEsol": 1.04, "RPBE": 0.56}, {"member": "(201)[010] symmetric tilt boundary", "note": "In our r²SCAN single points α-tin lies about 0.12 eV an atom below β-tin, and the simple hexagonal form only 0.006 above, so open or wide cores may be favoured. Few or none of the search's random starts led straight to this form, so a lower one may well exist. With all its atoms free, the cleaved cell's thin grains or its second boundary changed, and r²SCAN's work of separation was 0.86 J/m². So the half of it around that boundary was held, which can leave the work a few per cent high. The grains are distorted even in their middles (an atom's neighbours lie up to 0.20 Å from their places), so the two boundaries interact. 54% of the cell's atoms fit neither grain, so this is a wide layer, perhaps of another phase, whose energy needn't be a sharp boundary's and may depend on the cell.", "r²SCAN": 0.89, "PBEsol": 1.0, "RPBE": 0.51}, {"member": "(332)[1-10] symmetric tilt boundary", "note": "In our r²SCAN single points α-tin lies about 0.12 eV an atom below β-tin, and the simple hexagonal form only 0.006 above, so open or wide cores may be favoured.", "r²SCAN": 0.88, "PBEsol": 1.01, "RPBE": 0.53}, {"member": "(103)[010] symmetric tilt boundary", "note": "In our r²SCAN single points α-tin lies about 0.12 eV an atom below β-tin, and the simple hexagonal form only 0.006 above, so open or wide cores may be favoured. The grains are distorted even in their middles (an atom's neighbours lie up to 0.13 Å from their places), so the two boundaries interact. ", "r²SCAN": 0.72, "PBEsol": 0.84, "RPBE": 0.41}, {"member": "(213) twin boundary", "note": "In our r²SCAN single points α-tin lies about 0.12 eV an atom below β-tin, and the simple hexagonal form only 0.006 above, so open or wide cores may be favoured. Few or none of the search's random starts led straight to this form, so a lower one may well exist. The grains are distorted even in their middles (an atom's neighbours lie up to 0.20 Å from their places), so the two boundaries interact. ", "r²SCAN": 0.64, "PBEsol": 0.82, "RPBE": 0.39}, {"member": "(323) twin boundary", "note": "In our r²SCAN single points α-tin lies about 0.12 eV an atom below β-tin, and the simple hexagonal form only 0.006 above, so open or wide cores may be favoured. Few or none of the search's random starts led straight to this form, so a lower one may well exist. The grains are distorted even in their middles (an atom's neighbours lie up to 0.16 Å from their places), so the two boundaries interact. 56% of the cell's atoms fit neither grain, so this is a wide layer, perhaps of another phase, whose energy needn't be a sharp boundary's and may depend on the cell.", "r²SCAN": 0.76, "PBEsol": 0.91, "RPBE": 0.44}, {"member": "(221)[1-10] symmetric tilt boundary", "note": "In our r²SCAN single points α-tin lies about 0.12 eV an atom below β-tin, and the simple hexagonal form only 0.006 above, so open or wide cores may be favoured. With all its atoms free, the cleaved cell's thin grains or its second boundary changed, and r²SCAN's work of separation was 0.78 J/m². So the half of it around that boundary was held, which can leave the work a few per cent high. 61% of the cell's atoms fit neither grain, so this is a wide layer, perhaps of another phase, whose energy needn't be a sharp boundary's and may depend on the cell.", "r²SCAN": 0.8, "PBEsol": 1.0, "RPBE": 0.5}, {"member": "(413) twin boundary", "note": "In our r²SCAN single points α-tin lies about 0.12 eV an atom below β-tin, and the simple hexagonal form only 0.006 above, so open or wide cores may be favoured. Few or none of the search's random starts led straight to this form, so a lower one may well exist. With all its atoms free, the cleaved cell's thin grains or its second boundary changed, and r²SCAN's work of separation was 0.77 J/m². So the half of it around that boundary was held, which can leave the work a few per cent high. The grains are distorted even in their middles (an atom's neighbours lie up to 0.15 Å from their places), so the two boundaries interact. ", "r²SCAN": 0.79, "PBEsol": 0.94, "RPBE": 0.49}, {"member": "Σ13 (320)[001] symmetric tilt boundary", "note": "In our r²SCAN single points α-tin lies about 0.12 eV an atom below β-tin, and the simple hexagonal form only 0.006 above, so open or wide cores may be favoured. The grains are distorted even in their middles (an atom's neighbours lie up to 0.17 Å from their places), so the two boundaries interact. ", "r²SCAN": 0.78, "PBEsol": 0.98, "RPBE": 0.51}, {"member": "(311) twin boundary", "note": "In our r²SCAN single points α-tin lies about 0.12 eV an atom below β-tin, and the simple hexagonal form only 0.006 above, so open or wide cores may be favoured. With all its atoms free, the cleaved cell's thin grains or its second boundary changed, and r²SCAN's work of separation was 0.71 J/m². So the half of it around that boundary was held, which can leave the work a few per cent high. The grains are distorted even in their middles (an atom's neighbours lie up to 0.17 Å from their places), so the two boundaries interact. 67% of the cell's atoms fit neither grain, so this is a wide layer, perhaps of another phase, whose energy needn't be a sharp boundary's and may depend on the cell.", "r²SCAN": 0.75, "PBEsol": 1.01, "RPBE": 0.5}, {"member": "(433) twin boundary", "note": "In our r²SCAN single points α-tin lies about 0.12 eV an atom below β-tin, and the simple hexagonal form only 0.006 above, so open or wide cores may be favoured. Few or none of the search's random starts led straight to this form, so a lower one may well exist. With all its atoms free, the cleaved cell's thin grains or its second boundary changed, and r²SCAN's work of separation was 0.78 J/m². So the half of it around that boundary was held, which can leave the work a few per cent high. The grains are distorted even in their middles (an atom's neighbours lie up to 0.14 Å from their places), so the two boundaries interact. 57% of the cell's atoms fit neither grain, so this is a wide layer, perhaps of another phase, whose energy needn't be a sharp boundary's and may depend on the cell.", "r²SCAN": 0.8, "PBEsol": 0.96, "RPBE": 0.48}, {"member": "(114)[1-10] symmetric tilt boundary", "note": "In our r²SCAN single points α-tin lies about 0.12 eV an atom below β-tin, and the simple hexagonal form only 0.006 above, so open or wide cores may be favoured. Few or none of the search's random starts led straight to this form, so a lower one may well exist. The grains are distorted even in their middles (an atom's neighbours lie up to 0.16 Å from their places), so the two boundaries interact. ", "r²SCAN": 0.7, "PBEsol": 0.91, "RPBE": 0.42}, {"member": "(102)[010] symmetric tilt boundary", "note": "In our r²SCAN single points α-tin lies about 0.12 eV an atom below β-tin, and the simple hexagonal form only 0.006 above, so open or wide cores may be favoured. Few or none of the search's random starts led straight to this form, so a lower one may well exist. The grains are distorted even in their middles (an atom's neighbours lie up to 0.18 Å from their places), so the two boundaries interact. ", "r²SCAN": 0.69, "PBEsol": 0.8, "RPBE": 0.39}, {"member": "(314) twin boundary", "note": "In our r²SCAN single points α-tin lies about 0.12 eV an atom below β-tin, and the simple hexagonal form only 0.006 above, so open or wide cores may be favoured. Few or none of the search's random starts led straight to this form, so a lower one may well exist. The grains are distorted even in their middles (an atom's neighbours lie up to 0.16 Å from their places), so the two boundaries interact. ", "r²SCAN": 0.7, "PBEsol": 0.88, "RPBE": 0.43}, {"member": "(334)[1-10] symmetric tilt boundary", "note": "In our r²SCAN single points α-tin lies about 0.12 eV an atom below β-tin, and the simple hexagonal form only 0.006 above, so open or wide cores may be favoured. Few or none of the search's random starts led straight to this form, so a lower one may well exist. With all its atoms free, the cleaved cell's thin grains or its second boundary changed, and r²SCAN's work of separation was 0.72 J/m². So the half of it around that boundary was held, which can leave the work a few per cent high. 62% of the cell's atoms fit neither grain, so this is a wide layer, perhaps of another phase, whose energy needn't be a sharp boundary's and may depend on the cell.", "r²SCAN": 0.75, "PBEsol": 0.85, "RPBE": 0.43}, {"member": "(212) twin boundary", "note": "In our r²SCAN single points α-tin lies about 0.12 eV an atom below β-tin, and the simple hexagonal form only 0.006 above, so open or wide cores may be favoured. The grains are distorted even in their middles (an atom's neighbours lie up to 0.20 Å from their places), so the two boundaries interact. 52% of the cell's atoms fit neither grain, so this is a wide layer, perhaps of another phase, whose energy needn't be a sharp boundary's and may depend on the cell.", "r²SCAN": 0.74, "PBEsol": 0.95, "RPBE": 0.47}], "agreement": {"margin": 0.04, "all methods": {"on_each_member's_sign": {"agree": 25, "disagree": 0}, "on_each_pair's_order": {"agree": 142, "disagree": 14, "too_close_to_tell": 144}}, "PBEsol against r²SCAN": {"on_each_member's_sign": {"agree": 25, "disagree": 0}, "on_each_pair's_order": {"agree": 155, "disagree": 14, "too_close_to_tell": 131}, "mean_difference": 0.177, "mean_absolute_difference_as_percent_of_the_mean_size": 22.5, "mean_absolute_difference_in_changes_between_members_as_percent_of_their_mean_size": 67.2}, "RPBE against r²SCAN": {"on_each_member's_sign": {"agree": 25, "disagree": 0}, "on_each_pair's_order": {"agree": 153, "disagree": 0, "too_close_to_tell": 147}, "mean_difference": -0.3, "mean_absolute_difference_as_percent_of_the_mean_size": 38.1, "mean_absolute_difference_in_changes_between_members_as_percent_of_their_mean_size": 43.5}}}, {"quantity": "the excess volume, in Å³/Å²", "methods_and_checks": ["DFT at 0 K in the DFT code, on the lowest form that a search with potentials found, but for any that was set aside. r²SCAN relaxed it, and PBEsol and RPBE are single points, scaled to their own bulk volumes. The parted faces keep the boundary's repeat, with no larger reconstruction, and may keep part of the boundary. This sort missed its lab check, of clean boundaries in metals. The median of three of our higher-energy boundaries stood for a polycrystal. The energies were measured hot, and ours are at 0 K. Works of separation are unchecked."], "members": [{"member": "(101)[010] symmetric tilt boundary", "note": "In our r²SCAN single points α-tin lies about 0.12 eV an atom below β-tin, and the simple hexagonal form only 0.006 above, so open or wide cores may be favoured. With all its atoms free, the cleaved cell's thin grains or its second boundary changed, and r²SCAN's work of separation was 0.80 J/m². So the half of it around that boundary was held, which can leave the work a few per cent high. The grains are distorted even in their middles (an atom's neighbours lie up to 0.16 Å from their places), so the two boundaries interact. ", "r²SCAN": -0.05}, {"member": "(211) twin boundary", "note": "In our r²SCAN single points α-tin lies about 0.12 eV an atom below β-tin, and the simple hexagonal form only 0.006 above, so open or wide cores may be favoured. Few or none of the search's random starts led straight to this form, so a lower one may well exist. With all its atoms free, the cleaved cell's thin grains or its second boundary changed, and r²SCAN's work of separation was 0.97 J/m². So the half of it around that boundary was held, which can leave the work a few per cent high. The grains are distorted even in their middles (an atom's neighbours lie up to 0.17 Å from their places), so the two boundaries interact. ", "r²SCAN": 0.11}, {"member": "Σ5 (310)[001] symmetric tilt boundary", "note": "In our r²SCAN single points α-tin lies about 0.12 eV an atom below β-tin, and the simple hexagonal form only 0.006 above, so open or wide cores may be favoured. Few or none of the search's random starts led straight to this form, so a lower one may well exist. With all its atoms free, the cleaved cell's thin grains or its second boundary changed, and r²SCAN's work of separation was 0.75 J/m². So the half of it around that boundary was held, which can leave the work a few per cent high. The grains are distorted even in their middles (an atom's neighbours lie up to 0.17 Å from their places), so the two boundaries interact. 63% of the cell's atoms fit neither grain, so this is a wide layer, perhaps of another phase, whose energy needn't be a sharp boundary's and may depend on the cell.", "r²SCAN": 0.3}, {"member": "(301)[010] symmetric tilt boundary", "note": "In our r²SCAN single points α-tin lies about 0.12 eV an atom below β-tin, and the simple hexagonal form only 0.006 above, so open or wide cores may be favoured. With all its atoms free, the cleaved cell's thin grains or its second boundary changed, and r²SCAN's work of separation was 0.79 J/m². So the half of it around that boundary was held, which can leave the work a few per cent high. The grains are distorted even in their middles (an atom's neighbours lie up to 0.14 Å from their places), so the two boundaries interact. ", "r²SCAN": -0.2}, {"member": "(321) twin boundary", "note": "In our r²SCAN single points α-tin lies about 0.12 eV an atom below β-tin, and the simple hexagonal form only 0.006 above, so open or wide cores may be favoured. With all its atoms free, the cleaved cell's thin grains or its second boundary changed, and r²SCAN's work of separation was 0.83 J/m². So the half of it around that boundary was held, which can leave the work a few per cent high. 55% of the cell's atoms fit neither grain, so this is a wide layer, perhaps of another phase, whose energy needn't be a sharp boundary's and may depend on the cell.", "r²SCAN": 0.28}, {"member": "Σ5 (210)[001] symmetric tilt boundary", "note": "In our r²SCAN single points α-tin lies about 0.12 eV an atom below β-tin, and the simple hexagonal form only 0.006 above, so open or wide cores may be favoured.", "r²SCAN": 0.21}, {"member": "(411) twin boundary", "note": "In our r²SCAN single points α-tin lies about 0.12 eV an atom below β-tin, and the simple hexagonal form only 0.006 above, so open or wide cores may be favoured.", "r²SCAN": 0.12}, {"member": "(111)[1-10] symmetric tilt boundary", "note": "In our r²SCAN single points α-tin lies about 0.12 eV an atom below β-tin, and the simple hexagonal form only 0.006 above, so open or wide cores may be favoured.", "r²SCAN": 0.18}, {"member": "(312) twin boundary", "note": "In our r²SCAN single points α-tin lies about 0.12 eV an atom below β-tin, and the simple hexagonal form only 0.006 above, so open or wide cores may be favoured. The grains are distorted even in their middles (an atom's neighbours lie up to 0.13 Å from their places), so the two boundaries interact. ", "r²SCAN": 0.22}, {"member": "(431) twin boundary", "note": "In our r²SCAN single points α-tin lies about 0.12 eV an atom below β-tin, and the simple hexagonal form only 0.006 above, so open or wide cores may be favoured. Few or none of the search's random starts led straight to this form, so a lower one may well exist. With all its atoms free, the cleaved cell's thin grains or its second boundary changed, and r²SCAN's work of separation was 0.92 J/m². So the half of it around that boundary was held, which can leave the work a few per cent high.", "r²SCAN": 0.2}, {"member": "(201)[010] symmetric tilt boundary", "note": "In our r²SCAN single points α-tin lies about 0.12 eV an atom below β-tin, and the simple hexagonal form only 0.006 above, so open or wide cores may be favoured. Few or none of the search's random starts led straight to this form, so a lower one may well exist. With all its atoms free, the cleaved cell's thin grains or its second boundary changed, and r²SCAN's work of separation was 0.86 J/m². So the half of it around that boundary was held, which can leave the work a few per cent high. The grains are distorted even in their middles (an atom's neighbours lie up to 0.20 Å from their places), so the two boundaries interact. 54% of the cell's atoms fit neither grain, so this is a wide layer, perhaps of another phase, whose energy needn't be a sharp boundary's and may depend on the cell.", "r²SCAN": 0.21}, {"member": "(332)[1-10] symmetric tilt boundary", "note": "In our r²SCAN single points α-tin lies about 0.12 eV an atom below β-tin, and the simple hexagonal form only 0.006 above, so open or wide cores may be favoured.", "r²SCAN": 0.29}, {"member": "(103)[010] symmetric tilt boundary", "note": "In our r²SCAN single points α-tin lies about 0.12 eV an atom below β-tin, and the simple hexagonal form only 0.006 above, so open or wide cores may be favoured. The grains are distorted even in their middles (an atom's neighbours lie up to 0.13 Å from their places), so the two boundaries interact. ", "r²SCAN": 0.41}, {"member": "(213) twin boundary", "note": "In our r²SCAN single points α-tin lies about 0.12 eV an atom below β-tin, and the simple hexagonal form only 0.006 above, so open or wide cores may be favoured. Few or none of the search's random starts led straight to this form, so a lower one may well exist. The grains are distorted even in their middles (an atom's neighbours lie up to 0.20 Å from their places), so the two boundaries interact. ", "r²SCAN": 0.34}, {"member": "(323) twin boundary", "note": "In our r²SCAN single points α-tin lies about 0.12 eV an atom below β-tin, and the simple hexagonal form only 0.006 above, so open or wide cores may be favoured. Few or none of the search's random starts led straight to this form, so a lower one may well exist. The grains are distorted even in their middles (an atom's neighbours lie up to 0.16 Å from their places), so the two boundaries interact. 56% of the cell's atoms fit neither grain, so this is a wide layer, perhaps of another phase, whose energy needn't be a sharp boundary's and may depend on the cell.", "r²SCAN": 0.55}, {"member": "(221)[1-10] symmetric tilt boundary", "note": "In our r²SCAN single points α-tin lies about 0.12 eV an atom below β-tin, and the simple hexagonal form only 0.006 above, so open or wide cores may be favoured. With all its atoms free, the cleaved cell's thin grains or its second boundary changed, and r²SCAN's work of separation was 0.78 J/m². So the half of it around that boundary was held, which can leave the work a few per cent high. 61% of the cell's atoms fit neither grain, so this is a wide layer, perhaps of another phase, whose energy needn't be a sharp boundary's and may depend on the cell.", "r²SCAN": 0.42}, {"member": "(413) twin boundary", "note": "In our r²SCAN single points α-tin lies about 0.12 eV an atom below β-tin, and the simple hexagonal form only 0.006 above, so open or wide cores may be favoured. Few or none of the search's random starts led straight to this form, so a lower one may well exist. With all its atoms free, the cleaved cell's thin grains or its second boundary changed, and r²SCAN's work of separation was 0.77 J/m². So the half of it around that boundary was held, which can leave the work a few per cent high. The grains are distorted even in their middles (an atom's neighbours lie up to 0.15 Å from their places), so the two boundaries interact. ", "r²SCAN": 0.16}, {"member": "Σ13 (320)[001] symmetric tilt boundary", "note": "In our r²SCAN single points α-tin lies about 0.12 eV an atom below β-tin, and the simple hexagonal form only 0.006 above, so open or wide cores may be favoured. The grains are distorted even in their middles (an atom's neighbours lie up to 0.17 Å from their places), so the two boundaries interact. ", "r²SCAN": 0.08}, {"member": "(311) twin boundary", "note": "In our r²SCAN single points α-tin lies about 0.12 eV an atom below β-tin, and the simple hexagonal form only 0.006 above, so open or wide cores may be favoured. With all its atoms free, the cleaved cell's thin grains or its second boundary changed, and r²SCAN's work of separation was 0.71 J/m². So the half of it around that boundary was held, which can leave the work a few per cent high. The grains are distorted even in their middles (an atom's neighbours lie up to 0.17 Å from their places), so the two boundaries interact. 67% of the cell's atoms fit neither grain, so this is a wide layer, perhaps of another phase, whose energy needn't be a sharp boundary's and may depend on the cell.", "r²SCAN": 0.34}, {"member": "(433) twin boundary", "note": "In our r²SCAN single points α-tin lies about 0.12 eV an atom below β-tin, and the simple hexagonal form only 0.006 above, so open or wide cores may be favoured. Few or none of the search's random starts led straight to this form, so a lower one may well exist. With all its atoms free, the cleaved cell's thin grains or its second boundary changed, and r²SCAN's work of separation was 0.78 J/m². So the half of it around that boundary was held, which can leave the work a few per cent high. The grains are distorted even in their middles (an atom's neighbours lie up to 0.14 Å from their places), so the two boundaries interact. 57% of the cell's atoms fit neither grain, so this is a wide layer, perhaps of another phase, whose energy needn't be a sharp boundary's and may depend on the cell.", "r²SCAN": 0.28}, {"member": "(114)[1-10] symmetric tilt boundary", "note": "In our r²SCAN single points α-tin lies about 0.12 eV an atom below β-tin, and the simple hexagonal form only 0.006 above, so open or wide cores may be favoured. Few or none of the search's random starts led straight to this form, so a lower one may well exist. The grains are distorted even in their middles (an atom's neighbours lie up to 0.16 Å from their places), so the two boundaries interact. ", "r²SCAN": 0.36}, {"member": "(102)[010] symmetric tilt boundary", "note": "In our r²SCAN single points α-tin lies about 0.12 eV an atom below β-tin, and the simple hexagonal form only 0.006 above, so open or wide cores may be favoured. Few or none of the search's random starts led straight to this form, so a lower one may well exist. The grains are distorted even in their middles (an atom's neighbours lie up to 0.18 Å from their places), so the two boundaries interact. ", "r²SCAN": 0.38}, {"member": "(314) twin boundary", "note": "In our r²SCAN single points α-tin lies about 0.12 eV an atom below β-tin, and the simple hexagonal form only 0.006 above, so open or wide cores may be favoured. Few or none of the search's random starts led straight to this form, so a lower one may well exist. The grains are distorted even in their middles (an atom's neighbours lie up to 0.16 Å from their places), so the two boundaries interact. ", "r²SCAN": 0.3}, {"member": "(334)[1-10] symmetric tilt boundary", "note": "In our r²SCAN single points α-tin lies about 0.12 eV an atom below β-tin, and the simple hexagonal form only 0.006 above, so open or wide cores may be favoured. Few or none of the search's random starts led straight to this form, so a lower one may well exist. With all its atoms free, the cleaved cell's thin grains or its second boundary changed, and r²SCAN's work of separation was 0.72 J/m². So the half of it around that boundary was held, which can leave the work a few per cent high. 62% of the cell's atoms fit neither grain, so this is a wide layer, perhaps of another phase, whose energy needn't be a sharp boundary's and may depend on the cell.", "r²SCAN": 0.5}, {"member": "(212) twin boundary", "note": "In our r²SCAN single points α-tin lies about 0.12 eV an atom below β-tin, and the simple hexagonal form only 0.006 above, so open or wide cores may be favoured. The grains are distorted even in their middles (an atom's neighbours lie up to 0.20 Å from their places), so the two boundaries interact. 52% of the cell's atoms fit neither grain, so this is a wide layer, perhaps of another phase, whose energy needn't be a sharp boundary's and may depend on the cell.", "r²SCAN": 0.24}]}]}